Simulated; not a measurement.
{"formula": "La6RhGe2", "space_group": "P-62m", "property": "magnetic ground state among collinear orders", "method": {"name": "r²SCAN", "program": "dft", "known_error": "On metals with no moment on V to Ni or in an f shell in our tests, it told rightly whether a magnet has a net moment or is an antiferromagnet in 4 of 7, gave moments to 7 of 18 that have no magnetic order, and made weak magnets' moments several times too large. Its competing phases and elements may have used any of our builds. Put on one zero, their energies agreed within 0.13 meV per atom in nine of ten, but about one magnetic run in fifty ended in another state."}, "notes": ["The moments are spins alone, and a site's is that within a sphere whose radius is about 0.4 of its atom's shortest bond.", "A label such as La1 counts that element's sites, in the structure's order.", "The polarisation is averaged over about 0.1 eV."], "caution": "Some of these results are doubtful; see the notes after them.", "values": {"magnetic_order": "ferromagnetic", "kind_of_order_is_decided_in_this_method": false, "net_moment_μB_per_formula_unit": 0.7, "magnetisation_T": 0.031, "site_moments_μB": {"La1": 0.06, "La2": 0.03}, "spin_polarisation_at_fermi_level_percent": 25, "list_of_orders": [{"order": "parallel spins", "energy_meV_per_magnetic_atom": -0.5}, {"order": "no moments", "energy_meV_per_magnetic_atom": 0}]}, "structure": {"cell": {"a": 8.144, "c": 4.499}, "sites": [["La", "3f", 0.4351, 0, 0], ["La", "3g", 0.7608, 0, 0.5], ["Rh", "1a", 0, 0, 0], ["Ge", "2d", "1/3", "2/3", 0.5]], "relaxed_in": "r²SCAN", "starting_structure": "a calculated one from the Alexandria database"}, "ground_state": {"method": "r²SCAN", "program": "dft", "energy_above_hull_meV_per_atom": 55}, "notes_on_the_results": {"notes": ["By their coarse meshes of k-points, the list's energies can be several meV off.", "The magnetic order is undecided, since the lowest states are too close to rank with confidence. One of them has no moments, and the values are for another. DFT often gives a metal weak moments that the real one lacks, so this one's may not be real.", "This is the lowest state found from eight collinear starts. The list's distances and energies, per La, are from rougher runs with fewer k-points, on the structure relaxed from parallel spins. With the full k-points, and relaxed only where that promised a gain, the best other state lies 0.8 meV per La higher."]}}